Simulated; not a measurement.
{"formula": "YBi2FeO6", "space_group": "R3", "property": "magnetic ground state among collinear orders", "method": {"name": "r²SCAN+U (U = 2.5 eV on Fe)", "program": "dft", "known_error": "On oxides and halides with a U in our tests, it told rightly whether a magnet has a net moment or is an antiferromagnet in 158 of 184, missed measured ordered moments by 0.3 μB on average, and gave an order to 10 of 11 that really have none. Its competing phases and elements may have used one too. Put on one zero, their energies agreed within 0.13 meV per atom in nine of ten, but about one magnetic run in fifty ended in another state."}, "notes": ["The moments are spins alone, and a site's is that within a sphere whose radius is about 0.4 of its atom's shortest bond.", "A label such as O1 counts that element's sites, in the structure's order.", "The values with spin–orbit coupling rest on a further run, with no atom moved and the spins started along c. All the others leave it out.", "In our tests on oxides, the gap in r²SCAN with a U missed measured ones by 0.5 eV on average, and was about as often too wide as too narrow."], "caution": "Some of these results are doubtful; see the notes after them.", "values": {"magnetic_order": "antiferromagnetic", "kind_of_order_is_decided_in_this_method": true, "net_moment_μB_per_formula_unit": 0.0, "site_moments_μB": {"Fe": [3.99, -3.99], "O1": [0.11, -0.11], "O2": [0.07, -0.07]}, "with_spin_orbit": {"sizes_of_spin_moments_μB": {"Fe": 3.98}}, "without_it_on_the_same_k_points": {"sizes_of_spin_moments_μB": {"Fe": 3.99}}, "list_of_orders": [{"order": "the ground state's order (spins opposed in 2/3 of the Fe–Fe pairs at 5.82 Å and 1/3 at 5.90 Å)", "energy_meV_per_magnetic_atom": -4.7}, {"order": "spins opposed in 2/3 of the Fe–Fe pairs at 5.82 Å and 2/3 at 5.90 Å", "energy_meV_per_magnetic_atom": -2.6}, {"order": "spins opposed in none of the Fe–Fe pairs at 5.82 Å and all at 5.90 Å", "energy_meV_per_magnetic_atom": -2.0}, {"order": "parallel spins", "energy_meV_per_magnetic_atom": 0}]}, "structure": {"cell": {"a": 5.824, "c": 14.546}, "sites": [["Y", "3a", 0, 0, 0], ["Bi", "3a", 0, 0, 0.218], ["Bi", "3a", 0, 0, 0.716], ["Fe", "3a", 0, 0, 0.5039], ["O", "9b", 0.0119, 0.4272, 0.7778], ["O", "9b", 0.05, 0.763, 0.6053]], "relaxed_in": "r²SCAN+U (U = 2.5 eV on Fe)", "starting_structure": "a calculated one from the Alexandria database"}, "ground_state": {"method": "r²SCAN+U", "program": "dft", "energy_above_hull_meV_per_atom": 87}, "notes_on_the_results": {"notes": ["By their coarse meshes of k-points, the list's energies can be several meV off.", "Spins are opposed in 2/3 of the Fe–Fe pairs at 5.82 Å and in 1/3 at 5.90 Å. The spins form alternating (101) layers, 4.8 Å apart.", "This is the lowest state found from five collinear starts. The list's distances and energies, per Fe, are from rougher runs with fewer k-points, on the structure relaxed from parallel spins. With the full k-points, and relaxed only where that promised a gain, this state lies 4.7 meV per Fe below parallel spins. Relaxing this order promised next to no gain, so its structure is the one to which the parallel start relaxed. The list leaves out the state without moments, which lies at +3067."]}}